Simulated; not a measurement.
{"molecule": "P(OEt)", "what": "The cross section and rate for the ionisation of ethoxophosphorus by electrons, with its polarisability, in the gas", "formula": "C2H5OP", "ligands": {"OEt": "ethoxo"}, "about": "Each species is calculated as one molecule in vacuum, in its lowest form found. Molecules are chosen to fill series, and some have never been made.", "series": ["The ions of M(OEt), in the gas", "The ions of PX, in the gas", "The ions of P(OEt)ₙ, in the gas"], "method": {"structure": "The lowest form found of the neutral, a triplet, from starts that the learned potential OrbMol-v2 proposed. It was relaxed in ωB97X-D3(BJ), in PySCF.", "cross_section": "The binary-encounter-Bethe (BEB) model of Kim and Rudd (Phys. Rev. A 50, 3954), a formula with no fitted constant, on the binding and kinetic energies of Hartree–Fock orbitals from PySCF 2.15.1. Those are in def2-TZVP. The level with the largest share (96%) of the orbital that ωB97X-D3(BJ)'s ion lacks is moved to ωB97M-V's vertical ionisation energy, as is any that lies above that, and the others keep Hartree–Fock's energies, which are often too deep. The rates depend strongly on those levels, so they're rougher than the peak. It's the total over all the ions that a collision gives, but leaves out excitation followed by autoionisation. Orbitals of like energies are listed together. Atoms beyond Ne have that basis uncontracted, and SBKJC core potentials, after Huo and Kim (Chem. Phys. Lett. 319, 576). Ionisation from those cores is left out.", "on_G₀W₀'s_levels": "The same sum, on ωB97X-D3(BJ)'s orbitals in that basis, with their binding energies from PySCF's G₀W₀ (density-fitted, by analytic continuation), and with no level moved. Each estimates a band of the photoelectron spectrum, without spin–orbit coupling, though beyond about 20 eV a real band often breaks up into satellites. Levels that DFT puts deeper than 40 eV only keep DFT's energies, and are marked so. A level's make-up is Löwdin's, in the free atoms' orbitals. Each spin has levels of its own, which only roughly stand for the ion's multiplets.", "dipole_and_polarisability": "ωB97M-V without its VV10 term, in PySCF, with all electrons in x2c-TZVPPall and diffuse functions. The polarisability is the electronic part alone, from the dipole in small static fields."}, "checks_against_measurements": ["On 13 measured peak cross sections of main-group molecules (etchants, CO2 and halides of Si, Ga, Ge and Sn), BEB on Hartree–Fock's levels is off by a mean of 1.54 Å² (20.6%), and it misses the limits that were set beforehand (20% in values, 50% in their differences, and 85% of those with the right sign). Its mean signed error is -9.8%, and its largest is 3.71 Å². Its differences between related molecules are 38% off, and 10 of the 11 that are clearly not zero have the right sign. On those 13, BEB on G₀W₀'s levels is off by 22.7%, and misses the limits too. On 7 more (alcohols, oxides of nitrogen and C2H2), which are too few to judge, the two are off by 12.5% and 20.6%, or 16.1% and 19.5% with a rough value for SiMe4.", "The rates, and the cross sections away from the peak, aren't checked.", "On 240 measured photoelectron bands up to 20 eV, of 50 small closed-shell molecules with no metal (matched in order), G₀W₀ is off by a mean of 0.24 eV (1.6%) and at most 1.0 eV, which passes the limit of 3% that was set beforehand. On 58 measured first bands of closed shells, many with heavy atoms, G₀W₀ is off by a mean of 0.15 eV (1.3%) and at most 0.5 eV, which passes the limit of 3% that was set beforehand. Radicals' aren't checked.", "On 16 measured polarisabilities (of hydrides, halides, three metallocenes and OsO4), ωB97M-V is off by a mean of 0.31 Å³ (3.6%), which passes the limit of 6% that was set beforehand, as do its trends. It had no case like this one, so this counts as unchecked."], "vertical_ionisation_energy_eV": {"ωB97M-V": 8.0, "PBE0-D3(BJ)": 8.2, "r²SCAN-D4": 8.19, "B2GP-PLYP-D3(BJ)": 8.05, "CCSD(T)": 8.09}, "Hartree–Fock_orbitals_[binding_eV,kinetic_eV,electrons]": [[9.0, 25.9, 1, "moved to the ionisation energy"], [9.5, 22.0, 1], [12.3, 33.2, 1], [12.6, 44.9, 1], [13.3, 35.3, 1], [13.4, 44.0, 1], [14.0, 34.2, 1], [14.7, 31.2, 1], [14.7, 34.9, 1], [15.2, 27.5, 1], [15.3, 37.7, 1], [16.1, 45.3, 1], [16.5, 35.0, 1], [16.9, 40.0, 1], [18.0, 29.4, 1], [18.4, 34.1, 1], [20.0, 38.1, 1], [21.8, 31.5, 1], [23.5, 37.1, 2], [28.1, 38.2, 2], [37.5, 67.5, 2], [306.4, 436.0, 4], [559.9, 794.4, 2]], "BEB_cross_section_Å²": {"8 eV": 0.000259, "10 eV": 0.308, "12 eV": 0.74, "15 eV": 1.59, "20 eV": 3.63, "30 eV": 6.8, "50 eV": 9.44, "70 eV": 10.0, "100 eV": 9.76, "200 eV": 7.75, "500 eV": 4.55, "1000 eV": 2.76}, "its_peak": {"eV": 74, "Å²": 10.0}, "BEB_rate_coefficient_for_Maxwellian_electrons_m³_per_s": {"kT = 2 eV": {"value": 4e-16, "with_the_methods'_highest_and_lowest_ionisation_energies": [3.7e-16, 4e-16]}, "kT = 3 eV": {"value": 2.5e-15, "with_the_methods'_highest_and_lowest_ionisation_energies": [2.4e-15, 2.5e-15]}, "kT = 5 eV": {"value": 1.4e-14, "with_the_methods'_highest_and_lowest_ionisation_energies": [1.4e-14, 1.4e-14]}, "kT = 10 eV": {"value": 7e-14, "with_the_methods'_highest_and_lowest_ionisation_energies": [6.9e-14, 7e-14]}}, "on_G₀W₀'s_levels": {"G₀W₀_levels_[binding_eV,kinetic_eV,electrons,make-up]": [[8.3, 27.8, 1, "80% P 3p"], [8.8, 22.8, 1, "88% P 3p"], [11.8, 44.8, 2, "45% O 2p"], [12.4, 39.1, 1, "32% H 1s, 29% O 2p"], [12.5, 46.7, 1, "39% O 2p, 31% C 2p"], [13.5, 32.3, 1, "37% C 2p, 24% H 1s"], [14.0, 34.4, 3, "42% C 2p, 29% H 1s"], [14.6, 26.3, 1, "45% C 2p, 23% P 3s"], [14.9, 44.5, 1, "42% C 2p, 41% O 2p"], [15.1, 36.8, 1, "46% C 2p, 25% O 2p"], [15.6, 36.8, 1, "27% O 2p, 26% C 2p"], [16.8, 29.8, 2, "54% C 2p, 22% H 1s"], [18.6, 36.3, 1, "32% O 2p, 25% C 2p"], [19.3, 32.8, 1, "30% P 3s, 21% C 2p"], [21.2, 38.4, 2, "30% C 2s, 26% H 1s"], [24.9, 39.4, 2, "50% C 2s, 24% H 1s"], [32.0, 67.6, 2, "65% O 2s"], [280.4, 435.5, 4, "99% C 1s", "DFT's"], [523.7, 793.8, 2, "100% O 1s", "DFT's"]], "BEB_cross_section_Å²": {"10 eV": 0.329, "12 eV": 0.782, "15 eV": 1.85, "20 eV": 4.23, "30 eV": 7.72, "50 eV": 10.5, "70 eV": 11.1, "100 eV": 10.7, "200 eV": 8.45, "500 eV": 4.94, "1000 eV": 2.99}, "its_peak": {"eV": 72, "Å²": 11.1}, "BEB_rate_coefficient_for_Maxwellian_electrons_m³_per_s": {"kT = 2 eV": 4.3e-16, "kT = 3 eV": 2.8e-15, "kT = 5 eV": 1.6e-14, "kT = 10 eV": 7.9e-14}, "agreement": "Its first level, at 8.27 eV, is 3% above ωB97M-V's vertical ionisation energy. Its peak is 10% above that on Hartree–Fock's levels, and its rate at kT = 3 eV is 12% above theirs."}, "in_ωB97M-V": {"dipole_moment_D": 1.95, "mean_polarisability_Å³": 8.75}, "atoms_in_ωB97X-D3(BJ)_Å": "P 0.000 0.000 0.000; C -3.746 -0.862 0.904; C -2.615 0.082 0.560; O -1.418 -0.692 0.370; H -3.522 -1.410 1.822; H -4.670 -0.296 1.052; H -3.903 -1.581 0.098; H -2.826 0.635 -0.361; H -2.443 0.805 1.365", "run_times": ["ωB97X-D3(BJ) relaxations of a neutral species, with its vibrations, and its single points in four functionals and with spin–orbit coupling, and its ions at that structure, its Hartree–Fock orbitals and its dipole in small fields, in PySCF (9 atoms): 689 s on 4 vCPUs (AMD EPYC).", "ωB97X-D3(BJ) single points of a neutral and its cation, with the neutral's Hartree–Fock orbitals and G0W0 levels, in PySCF (9 atoms): 54 s on 4 vCPUs (Intel Xeon)."]}